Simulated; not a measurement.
{"formula": "Ba(OH)Br·2H2O", "space_group": "P4/nmm", "property": "electric field gradients and quadrupole couplings", "method": {"name": "r²SCAN+rVV10", "program": "dft", "known_error": "In our tests on 74 crystals, 83 quadrupole couplings of various elements lay typically 10% from the measured ones, and within 25% four times in five, though small ones can be far off."}, "notes": ["The gradients are for atoms at rest. Vzz is the tensor's principal value of largest size. A coupling is the size of eQVzz/h, for the isotope's tabulated quadrupole moment Q (Stone, IAEA, INDC(NDS)-0833, 2021). A site's number counts its element's sites in the structure's order.", "Our tests had no ²H. Where water or a CH₃, NH₃ or NH₄ group turns, a measured coupling is an average, and can be far smaller.", "The remaining notes are on the crystal's structure and ground state.", "The gap in r²SCAN+rVV10 is typically 20 to 30% too narrow, by our tests."], "caution": "Some of these results are doubtful; see the notes after them.", "structure": {"origin_choice": 2, "cell": {"a": 4.551, "c": 11.561}, "sites": [["Ba", "2c", 0.25, 0.25, 0.1933], ["O", "2c", 0.25, 0.25, 0.5614], ["O", "4f", 0.75, 0.25, 0.331], ["H", "2c", 0.25, 0.25, 0.4783], ["H", "8i", 0.25, 0.5707, 0.6178], ["Br", "2c", 0.25, 0.25, 0.9015]], "relaxed_in": "r²SCAN+rVV10", "starting_structure": "a measured one, of the deuterated compound, from the Crystallography Open Database"}, "values": {"sites": {"Ba": {"Vzz_1e21_V_per_m2": 0.59, "asymmetry": 0.0, "isotope": "137Ba", "quadrupole_coupling_size_MHz": 3.35, "highest_NQR_line_MHz": 1.68}, "O1": {"Vzz_1e21_V_per_m2": 13.0, "asymmetry": 0.0, "isotope": "17O", "quadrupole_coupling_size_MHz": 8.05, "highest_NQR_line_MHz": 2.41}, "O2": {"Vzz_1e21_V_per_m2": -9.96, "asymmetry": 0.91, "isotope": "17O", "quadrupole_coupling_size_MHz": 6.17, "highest_NQR_line_MHz": 1.66}, "H1": {"Vzz_1e21_V_per_m2": 4.69, "asymmetry": 0.0, "isotope": "2H", "quadrupole_coupling_size_MHz": 0.324, "highest_NQR_line_MHz": 0.243}, "H2": {"Vzz_1e21_V_per_m2": 2.42, "asymmetry": 0.11, "isotope": "2H", "quadrupole_coupling_size_MHz": 0.167, "highest_NQR_line_MHz": 0.13}, "Br": {"Vzz_1e21_V_per_m2": -3.43, "asymmetry": 0.0, "Vzz_axis": "along c (towards a neighbouring Ba)", "isotope": "79Br", "quadrupole_coupling_size_MHz": 25.6, "highest_NQR_line_MHz": 12.8}}}, "ground_state": {"method": "r²SCAN+rVV10", "program": "dft", "energy_above_hull_meV_per_atom": 0, "magnetic_order": "none"}, "notes_on_the_results": {"notes": ["By Löwdin's projections, Br's p orbital along the axis of Vzz holds 1.83 electrons, and the two across it 1.81 each on average. These counts move charge from anions to cations, so they compare only between sites with like neighbours, and to about 0.03 electron. In our tests an imbalance of under 0.2 electron followed the gradient poorly.", "Where the asymmetry is near 1, Vzz's sign and axis say little."]}, "run_times": {"this_property": ["r²SCAN+rVV10 single point with electric field gradients (20 atoms, 192 k-points): 13 s on 4 vCPUs (AMD EPYC).", "r²SCAN+rVV10 single point (20 atoms, 192 k-points): 17 s on 4 vCPUs (AMD EPYC).", "Together these used 2.0 vCPU-minutes."]}}